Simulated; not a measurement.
{"property": "adsorption energy", "adsorbate": "O2", "adsorbate_name": "oxygen", "adsorbate_formula": "O2", "surface": "bare ZrN(100)", "series": ["Adsorption of oxidants on bare ZrN(100), changing the oxidant", "Adsorption of O2 on the bare (100) faces of cubic nitrides and carbides, changing the compound"], "definition": "The energy of the slab with one adsorbate, less those of the relaxed clean slab and the free adsorbate, so that a negative one means binding. It has no zero-point, thermal or spin–orbit term.", "method": "Plane-wave PAW DFT, with a dipole correction and Gaussian smearing of 0.2 eV, extrapolated to none. r²SCAN+rVV10 relaxed the slabs at a cutoff of 570 eV with a shifted 2×2 mesh, and their energies are single points with a Γ-centred 3×3 mesh. rev-vdW-DF2, vdW-DF2 and RPBE each relaxed the lowest structure and its references again, with no search of its own (so a looser form may be lower in it) and with the slab scaled to its own lattice, at 510 eV (570 for vdW-DF2). The free adsorbate is in a box, at Γ with 0.01 eV of smearing. The DFT code's cutoffs are the middle of a smooth edge, and its single points have its search for lower electronic states. The slab's runs have no spin, and that with the adsorbate was tested for a magnetic state.", "slab": "The slab was cut from the bulk crystal, with 4 atomic layers. The lowest 2 are held at the bulk's places. Its cell has 52 Zr and 52 N, and one adsorbate on one side, which is 0.73 per nm².", "search": "The learned potential PET-MAD with D3 and another learned potential proposed poses from 208 starts and 24 further moves. DFT took a few steps in 4 trials, and went on to relax 1. The search was for the whole molecule, and didn't look for its reactions, whose products may lie much lower. Starts were put in contact, so a barrier may lie between the gas and a structure here.", "known_errors": "Against 5 measured energies of small molecules on RuO₂, IrO₂ and TiN, r²SCAN+rVV10 failed our check. It missed them by 0.47 eV on average (41% of their mean), mostly binding too strongly. The other methods' errors in the energies were 31% in rev-vdW-DF2, 17% in vdW-DF2 and 36% in RPBE. Against the RPA on its own structures, on Cu, Ru, Mo and TiN, r²SCAN+rVV10 bound molecules more strongly by 0.42 eV on average (44%, in 38 cases), and atoms and radicals by 0.45 eV (12%, in 17). rev-vdW-DF2 did so by 21% and 13%. In 70 random cases, two searches that were at least as thorough as this one differed by over 0.05 eV in five (by up to 1.2 eV, or about 50%), and in a sixth only one of them found a minimum with the molecule whole. So a lower structure is missed in a few per cent or more. In 25 cases, 1.3 to 2 times the area moved the energy by 0.02 eV on average (1%), and 0.19 at most. On ten metallic faces two more held layers moved CO's and O's energies by 0.06 eV on average (2%), and by 0.13 at most.", "doubts": ["Some of these results are doubtful; see the notes after them."], "adsorption_energy_eV": {"r²SCAN+rVV10": -4.1, "rev-vdW-DF2": -3.84, "vdW-DF2": -4.27, "RPBE": -3.24}, "agreement": "The 4 functionals agree on the sign. They span 1.03 eV, or 25% of r²SCAN+rVV10's value.", "log10_of_the_desorption_rate_per_s": {"about": "Only an estimate, which takes the binding energy for the barrier. Its prefactor of 1e15 per second is assumed, and could be off by two or three powers of ten. Each 0.1 eV of error in the energy is about another, and r²SCAN+rVV10 mostly binds too strongly, so the true rate is probably higher, and may lie outside the range. A reaction may come first.", "150 °C": {"r²SCAN+rVV10": -34, "range_over_the_functionals": [-36, -24]}, "300 °C": {"r²SCAN+rVV10": -21, "range_over_the_functionals": [-23, -13]}}, "in_r²SCAN+rVV10": {"geometry": {"about": "A bond here is a distance within 0.4 Å of the sum of two covalent radii, or 0.3 Å with H.", "binding": "2 of its O are each bonded to 1 Zr of the surface.", "bonds_to_the_surface": {"adsorbate O to surface Zr (which had 5 N among its neighbours)": {"ang": [2.04, 2.04], "bond_index_ICOBI": [0.82, 0.82]}}, "height_of_its_lowest_O_over_the_outermost_N_and_Zr_ang": 2.03, "its_most_changed_bonds_free_and_adsorbed_ang": {"O–O": [[1.205, 1.432]]}, "largest_move_in_the_slab_but_for_H_ang": {"Zr": 0.26}, "shortest_distance_to_its_periodic_images_ang": 10.51}, "parts_of_the_energy_eV": {"straining_the_slab": 0.93, "straining_the_adsorbate": 1.23, "joining_the_two_in_those_shapes": -6.26}, "rVV10's_term_within_the_whole_eV": -0.1, "bader_charges_e": {"net_on_the_adsorbate's_atoms": -1.27, "at_its_closest_bonds_before_and_after": {"adsorbate O": [0.0, -0.64], "surface Zr (which had 5 N among its neighbours)": [1.99, 2.25]}}, "dipole_of_the_free_adsorbate_debye": 0.0, "work_function_clean_and_covered_eV": [2.3, 2.94], "d_band_centre_of_the_clean_site_from_the_fermi_level_eV": {"Zr": 1.4}, "moments_muB": {"free_adsorbate": 2.0, "clean_slab": 0.0, "slab_with_the_adsorbate": 0.0, "of_which_on_the_adsorbate_by_hirshfeld": 0.0}, "vibrations": {"about": "Harmonic and unscaled. The slab is fixed but for atoms bonded to the adsorbate (unless 6.5 or more times as heavy as their partner), so some modes are partly the slab's. The zero-point change is with all of it fixed. The adsorbed list has only modes with over 12% of their kinetic energy on the adsorbate. Modes against the surface are rough, and those under 100 cm⁻¹ aren't listed.", "free_per_cm": [1627], "adsorbed_per_cm": [909, 484, 421, 285, 229, 202, 164, 142, 130], "change_of_zero_point_energy_on_adsorption_eV": 0.05}, "structure": {"about": "In Å, from the slab's nearest atom, with z along the outward normal.", "cell_ang": [[11.67, 0.0, 0.0], [0.0, 11.67, 0.0], [0.0, 0.0, 24.0]], "adsorbate": ["O -1.28 -1.92 1.85", "O -0.49 -0.73 1.85"], "nearest_atoms_of_the_slab": ["Zr 0.00 0.00 0.00", "Zr -1.76 -2.65 0.00", "N 0.52 -2.26 -0.28", "N -2.28 -0.40 -0.28", "N -0.44 2.25 -0.12", "N -1.32 -4.91 -0.13", "N 2.25 0.46 -0.13", "N -4.01 -3.11 -0.13", "Zr 0.93 -4.48 -0.26", "Zr -2.69 1.83 -0.26"]}}, "as_the_other_functionals_relaxed_it": {"rev-vdW-DF2": {"lattice_longer_by_percent": 0.0, "bond_from_its_O_to_Zr_ang": 2.06}, "vdW-DF2": {"lattice_longer_by_percent": 2.4, "bond_from_its_O_to_Zr_ang": 2.08}, "RPBE": {"lattice_longer_by_percent": 0.9, "bond_from_its_O_to_Zr_ang": 2.07}}, "orbital_levels_from_the_vacuum_eV": {"about": "An empty level within 1.2 eV of the vacuum is left out.", "r²SCAN+rVV10": {"free_adsorbate": {"highest_filled": -7.38, "lowest_empty": -3.94}}}, "notes_on_the_results": {"doubts": ["In r²SCAN+rVV10, the DFT code gave the warning density_in_vacuum for the slab with the adsorbate."]}, "runs_below": "They are those on the slab with its adsorbate, and any that ran out of memory. The references' had like inputs, and are left out with their warnings. The first steps were stopped after six on purpose, which the DFT code can call a failure.", "run_times": ["relaxations with a learned potential, and not DFT (106 atoms): 24 s on one shared H100.", "search for poses with the learned potential PET-MAD-S 1.6.0 and D3 (106 atoms): 469 s on 16 vCPUs (AMD EPYC).", "run in the DFT code that needed more memory: 320 s on 8 vCPUs (AMD EPYC).", "r²SCAN+rVV10 first steps from several poses in the DFT code (106 atoms): 1,491 s on 16 vCPUs (Intel Xeon).", "r²SCAN+rVV10 forces at displaced structures, for vibrations, in the DFT code (106 atoms): 2,762 s on 8 vCPUs (Intel Xeon).", "r²SCAN+rVV10 single point (106 atoms): 1,476 s on 16 vCPUs (AMD EPYC).", "rev-vdW-DF2 relaxation (106 atoms): 253 s on 8 vCPUs (Intel Xeon).", "rev-vdW-DF2 single point (106 atoms): 96 s on 16 vCPUs (AMD EPYC).", "vdW-DF2 relaxation (106 atoms): 356 s on 8 vCPUs (Intel Xeon).", "vdW-DF2 single point (106 atoms): 421 s on 16 vCPUs (Intel Xeon).", "RPBE relaxation (106 atoms): 109 s on 8 vCPUs (AMD EPYC).", "RPBE single point (106 atoms): 71 s on 16 vCPUs (Intel Xeon)."]}